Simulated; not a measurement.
{"formula": "CrRh2Al8", "space_group": "Immm", "property": "magnetic ground state among collinear orders", "method": {"name": "r²SCAN", "program": "dft", "known_error": "On metals of V to Ni other than oxides and halides in our tests, it told rightly whether a magnet has a net moment or is an antiferromagnet in 82 of 96, made strong magnets' net moments 14% too large on average, and gave moments to 13 of 22 that have no magnetic order. Its competing phases and elements may have used any of our builds. Put on one zero, their energies agreed within 0.13 meV per atom in nine of ten, but about one magnetic run in fifty ended in another state."}, "notes": ["The moments are spins alone, and a site's is that within a sphere whose radius is about 0.4 of its atom's shortest bond.", "r²SCAN puts the magnetic metals Cr, Fe and Co too low in energy beside many of their compounds, so one that has been made can seem unstable, most of all where that element is among its competing phases.", "Plain r²SCAN's moments in the antiferromagnetic metals that we tested were about right where the measured ones are large, but 1 to 2 μB too high where those are about 2 μB or less. Plain r²SCAN also gives moments, small or large, to many metals that have no magnetic order."], "caution": "Some of these results are doubtful; see the notes after them.", "values": {"magnetic_order": "antiferromagnetic", "kind_of_order_is_decided_in_this_method": true, "net_moment_μB_per_formula_unit": 0.0, "site_moments_μB": {"Cr": [1.52, -1.52], "Rh": [0.03, -0.03]}, "list_of_orders": [{"order": "the ground state's order (spins opposed in none of the Cr–Cr pairs at 4.01 Å, all at 6.87 Å and none at 7.39 Å)", "energy_meV_per_magnetic_atom": -30}, {"order": "spins opposed in none of the Cr–Cr pairs at 4.01 Å, half at 6.87 Å and all at 7.39 Å (1.2 μB on Cr)", "energy_meV_per_magnetic_atom": -15.0}, {"order": "parallel spins (1.0 μB on Cr)", "energy_meV_per_magnetic_atom": 0}, {"order": "spins opposed in all of the Cr–Cr pairs at 4.01 Å, half at 6.87 Å and all at 7.39 Å (1.1 μB on Cr)", "energy_meV_per_magnetic_atom": 136}]}, "structure": {"cell": {"a": 4.004, "b": 7.384, "c": 10.94}, "sites": [["Cr", "2a", 0, 0, 0], ["Rh", "4i", 0, 0, 0.2991], ["Al", "4h", 0, 0.1904, 0.5], ["Al", "4j", 0.5, 0, 0.1449], ["Al", "8l", 0, 0.2767, 0.1585]], "relaxed_in": "r²SCAN", "starting_structure": "a calculated one from the Alexandria database"}, "ground_state": {"method": "r²SCAN", "program": "dft", "energy_above_hull_meV_per_atom": 37}, "notes_on_the_results": {"notes": ["By their coarse meshes of k-points, the list's energies can be several meV off.", "Spins are parallel out to 4.00 Å, and opposed in all of the Cr–Cr pairs at 6.90 Å and in none at 7.38 Å. The spins form alternating (001) layers, 5.5 Å apart.", "This is the lowest state found from 11 collinear starts. The list's distances and energies, per Cr, are from rougher runs with fewer k-points, on the structure relaxed from parallel spins. With the two compared states relaxed and with the full k-points, this state lies 30 meV per Cr below parallel spins. The list leaves out further states, from +142 up."]}}